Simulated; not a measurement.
{"formula": "SrFe2(P2O7)2", "space_group": "P-1", "property": "surface energy and band edges", "of": {"face": "(1 1 2)", "termination": "O, with half a plane of O at 0.31 Å and O at 0.88 Å beneath it as cut"}, "method": {"name": "r²SCAN+U (U = 2.5 eV on Fe) on a slab, with HSE06 for the band edges that are marked so", "program": "dft", "known_error": "Magnets with a gap are untested, and on ten faces of other crystals ionisation energies were on average 0.8 eV too low in r²SCAN and 0.4 eV off in HSE06, and up to 1.7 and 1.1 too low. No slab in those tests had a U."}, "notes": ["The slab was started in the crystal's magnetic order, and no other was tried at the face.", "The band edges are the crystal's own, and leave out the face's states in the gap.", "The moments are sizes, for each element's outermost atoms, however deep those lie. Each is within a sphere whose radius is about 0.4 of its atom's shortest bond, so a change in that bond at the face changes the value by that alone.", "The cut isn't flat, but goes round some atoms.", "The cut breaks 7.0 Fe–O (1.98 to 2.10 Å) and 7.0 Sr–O (2.49 to 3.14 Å) bonds per nm², for the two new faces together.", "With a U, the d or f electrons at a face may have several states, and no other was sought.", "The slab is bare and stoichiometric. A learned potential (PET-OMat) chose its cut and starting positions, from which r²SCAN+U relaxed it, with its middle held. A reconstruction may have been missed.", "The remaining notes are on the crystal's structure and ground state.", "In our tests on oxides, the gap in r²SCAN with a U missed measured ones by 0.5 eV on average, and was about as often too wide as too narrow.", "r²SCAN+U can choose the wrong magnetic order, or give one to a crystal that really has none."], "structure": {"cell": {"a": 4.815, "b": 7.146, "c": 7.849, "alpha": 89.91, "beta": 87.62, "gamma": 72.87}, "sites": [["Sr", "1a", 0, 0, 0], ["Fe", "1b", 0, 0, 0.5], ["Fe", "1e", 0.5, 0.5, 0], ["P", "2i", 0.036, 0.3796, 0.2448], ["P", "2i", 0.3814, 0.2306, 0.7013], ["O", "2i", 0.0896, 0.1936, 0.3449], ["O", "2i", 0.112, 0.6474, 0.9198], ["O", "2i", 0.1793, 0.1005, 0.7078], ["O", "2i", 0.1899, 0.447, 0.6508], ["O", "2i", 0.3125, 0.4336, 0.2084], ["O", "2i", 0.3819, 0.8205, 0.4355], ["O", "2i", 0.4912, 0.2401, 0.8823]], "relaxed_in": "r²SCAN+U (U = 2.5 eV on Fe)", "starting_structure": "a measured one from the Crystallography Open Database", "slab": {"atoms": 126, "thickness_A": 18.0, "surface_cell": {"a": 7.35, "b": 12.17, "gamma": 74.0}}}, "values": {"surface_energy_J_per_m2": 0.81, "ionisation_energy_eV": 8.9, "electron_affinity_eV": 6.08, "ionisation_energy_hse06_eV": 9.82, "electron_affinity_hse06_eV": 5.89, "gap_at_face_eV": 1.35, "filled_surface_states_above_valence_top_eV": 1.08, "empty_surface_states_below_conduction_bottom_eV": 0.39, "tensile_surface_stress_averaged_over_directions_N_per_m": 1.8, "outer_atoms_move_out_from_slab_middle_A": {"O": 0.48}, "moment_within_spheres_of_topmost_atoms_μB": {"Fe": 3.86}, "their_moment_within_spheres_in_the_crystal_μB": {"Fe": 4.05}}, "ground_state": {"method": "r²SCAN+U", "program": "dft", "energy_above_hull_meV_per_atom": 0, "magnetic_order": "ferrimagnetic"}, "notes_on_the_results": {"notes": ["The remaining notes are on the crystal's structure and ground state.", "Its opposed Fe moments are equal, as in an antiferromagnet, and it counts as ferrimagnetic only because no symmetry relates their sites."]}, "run_times": {"this_property": ["The learned potential PET-OMat, first guess at the structure, which DFT may not use (21 atoms): 14 s on 4 vCPUs (AMD EPYC).", "The learned potential PET-OMat, screening and relaxations of candidate slabs, 3 runs (at most 96 atoms): from 4.7 min (1 face) to 12 min (13 faces) on 16 vCPUs (AMD EPYC), summing to 23 min.", "r²SCAN+U relaxation in a fixed cell, 7 runs (6 k-points, spin-polarised, cell with vacuum): from 1.9 min (84 atoms, 8 steps) to 5.5 min (84 atoms, 10 steps) on 16 vCPUs (Intel Xeon), summing to 27 min.", "r²SCAN+U single point, 13 runs (spin-polarised): from 12 s (42 atoms, 36 k-points) to 2.7 min (126 atoms, 9 k-points, cell with vacuum) on 16 vCPUs, summing to 14 min.", "r²SCAN+U single point with band energies, 4 runs (spin-polarised): from 9 s (21 atoms, 30 k-points, bands at 1 k-point) to 5.6 min (126 atoms, 9 k-points, bands at 17 k-points, cell with vacuum) on 16 vCPUs, summing to 11 min.", "HSE06 single point with band energies (21 atoms, 30 k-points, bands at 7 k-points, spin-polarised): 68 s on 16 vCPUs (Intel Xeon).", "HSE06 single point, 2 runs (84 atoms, spin-polarised, cell with vacuum): 76 s (2 k-points) and 4.2 min (4 k-points) on 16 vCPUs.", "Together these used 22 vCPU-hours.", "These runs were for 4 cuts of its faces together."]}}